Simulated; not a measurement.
{"formula": "MoN", "space_group": "P-6m2", "property": "dilute substitutional solute", "of": {"solute": "Cr"}, "method": {"name": "r²SCAN supercell, relaxed in a fixed cell and corrected for its strain", "program": "dft", "known_error": "In pure non-magnetic metals, plain r²SCAN missed 22 measured heats of solution by 0.13 eV on average and up to 0.5, 32 changes of volume by 0.6 Å³ and up to 3.8, with transition metals' the worst, and 18 bindings with a vacancy by 0.07 eV and up to 0.2, and all three heats at saturation were 0.3 to 0.7 eV too high; no compound was checked."}, "notes": ["One atom of Cr took the place of one of Mo or N in a supercell of 64 atoms that repeats every 9.5 Å, and the atoms were relaxed in the fixed cell. Each of two unlike sites was calculated."], "caution": "The crystal's structure or ground state is in some doubt; see the notes after the results.", "values": {"replaces": "Mo", "heat_of_solution_from_its_element_eV": -0.56, "chemical_potential_of_the_replaced_atom_for_that_heat_from_its_element_eV": 0.0, "heat_of_solution_at_saturation_eV": 0.08, "change_of_volume_Å3_per_solute_atom": -1.7, "solute_moment_μB": 2.5}, "structure": {"cell": {"a": 2.862, "c": 2.84}, "sites": [["Mo", "1a", 0, 0, 0], ["N", "1d", "1/3", "2/3", 0.5]], "relaxed_in": "r²SCAN", "starting_structure": "a calculated one from the Open Quantum Materials Database"}, "ground_state": {"method": "r²SCAN", "program": "dft", "energy_above_hull_meV_per_atom": 140, "magnetic_order": "none"}, "notes_on_the_results": {"notes": ["Its heat of solution on Mo is −0.56 eV, counted from antiferromagnetic bcc Cr (space group Im-3m), so dissolving it gives off heat. By these energies the host lies above a mixture of other phases, and so can't grow in equilibrium. The conditions that those would set stand in for its growth, with a chemical potential, counted from the element at 0 K, of 0.00 eV for Mo. The heat would be 3.49 eV on N. At saturation the heat on Mo is 0.08 eV, with chemical potentials, counted from the elements at 0 K, of −0.63 eV for Cr and 0.00 eV for Mo, in equilibrium with elemental Mo, solid Mo₅N₆ (structure by analogy) and solid CrN from the Materials Project. That heat depends on how stable solid Mo₅N₆ really is, for which only a predicted structure was used. The higher the heat at saturation, the less dissolves. The host lies 140 meV per atom above its competing phases of other formulas, and is taken as level with them for the chemical potentials, which is a convention: setting them by the host and some of those phases could move a heat by many times that much. r²SCAN puts the magnetic metal Cr too low in energy beside many of its compounds, so a heat that is counted from it may be some tenths of an eV too high, above all where the solute loses its moment.", "With the Cr on Mo, relaxing moves the nearest atoms: 6 N by 0.02 Å outwards on average. The Cr ends 0.14 Å off the site, and as nearest neighbours has 6 N at 2.14 to 2.32 Å. By the cell's stress and the host's bulk modulus, each atom of Cr would shrink the crystal by 1.7 Å³, or 17% of a mean atom's volume. The Cr has a moment of 2.50 μB. A real solute's may fluctuate or be screened, which this calculation can't show, and its size and heat depend on it. The cell has a net moment of 2.89 μB, along the solute's.", "On N the Cr would change the volume by +10.1 Å³, has next to no moment, and has 6 Mo at 2.30 Å.", "No site between the atoms was calculated. Each cell was relaxed again after the Cr had been pushed 0.3 Å off its place, so that no symmetry could hold it. That gained no more than 0.02 eV. A lower form may still have been missed. Zero-point motion and the entropy of vibrations are left out.", "The remaining notes are on the crystal's structure and ground state.", "Another structure of this formula, a measured one (COD 1532798) in space group P6_3mc, lies 107 meV per atom below the crystal."]}, "run_times": {"this_property": ["Choice of a supercell: 4 s on 16 vCPUs (AMD EPYC).", "r²SCAN single point (2 atoms, 6,912 k-points): 7 s on 4 vCPUs (Intel Xeon 6975P-C).", "r²SCAN single point, 2 runs (2 atoms, 6,912 k-points): 12 to 14 s each on 4 vCPUs (AMD EPYC).", "r²SCAN single point, 4 runs (64 atoms): from 38 s (3×3×3 k-mesh, spin-polarised) to 3.1 min (6×6×6 k-mesh, spin-polarised) on 16 vCPUs (AMD EPYC), summing to 6.8 min.", "r²SCAN relaxation in a fixed cell, 9 runs (64 atoms, 3×3×3 k-mesh): from 37 s (4 steps) to 3.2 min (spin-polarised, 8 steps) on 16 vCPUs (AMD EPYC), summing to 12 min.", "Together these used 5.0 vCPU-hours.", "Its runs, timed or not, include those on the perfect crystal, but not any shared ones behind its elements' energies and its competing phases."]}}